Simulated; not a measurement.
{"formula": "Hf4InAlC2", "space_group": "P-6m2", "property": "optical response and colour of a metal", "method": {"name": "r²SCAN", "program": "dft", "known_error": "In our tests on 21 metals, its reflectance near 633 nm missed the measured one by 4 percentage points in the median, but by 19 to 28 in copper, TiN and AuAl₂, and in an earlier test by 38 in VN."}, "notes": ["The spectrum is that of independent particles, without local fields or spin–orbit coupling. The free electrons' damping isn't calculated, but taken as 0.1 eV. The transitions between bands are smeared by 0.1 eV, and their lifetimes, which would smooth peaks and dips, are left out.", "A reflectance is a flat surface's at normal incidence, and the colour is that of its mirror reflection in daylight. They and ε are means over polarisations. The film is free-standing and has that mean ε, and the sunlight is AM1.5G. The sphere is far smaller than the wavelength, and a value for a range is a mean over photon energy.", "The lowest plasmon is taken as the first energy at which ε₁ rises through zero with an ε₂ under 2, or under 5 if that zero is sharp. The strongest peak of energy loss can lie far higher. Over 8 eV ε₁ often grazes zero, so the plasmon can be many eV wide, and another zero could have counted. Its energy hasn't been tested against measurement."], "structure": {"cell": {"a": 3.289, "c": 14.567}, "sites": [["Hf", "2g", 0, 0, 0.3401], ["Hf", "2h", "1/3", "2/3", 0.1708], ["In", "1a", 0, 0, 0], ["Al", "1d", "1/3", "2/3", 0.5], ["C", "2i", "2/3", "1/3", 0.2541]], "relaxed_in": "r²SCAN", "starting_structure": "a calculated one from the Open Quantum Materials Database"}, "values": {"unscreened_plasma_energy_of_free_electrons_eV": 4.19, "least_unscreened_plasma_energy_over_polarisations_eV": 2.04, "polarisation_of_plasmon_and_onset": "across c", "lowest_plasmon_eV": 15.88, "interband_onset_eV": null, "reflectance_percent": {"450 nm": 44, "550 nm": 47, "633 nm": 49, "650 nm": 49}, "permittivity_at_633_nm": {"ε1": 5.0, "ε2": 18}, "interband_ε2": {"0.5 eV": 19, "0.75 eV": 21, "1 eV": 21, "1.25 eV": 17, "1.5 eV": 18, "2 eV": 18, "3 eV": 14, "5 eV": 9.2}, "colour_CIELAB": {"L*": 74, "a*": 2, "b*": 3, "C*": 4}, "sunlight_absorbed_by_an_opaque_piece_percent": 49, "daylight_through_a_10_nm_film_percent": 28, "width_of_hyperbolic_range_eV": 0.0, "absorption_of_a_small_sphere_in_water_um2_per_um3": {"400 to 700 nm": 15, "700 to 1350 nm": 5.9}, "mean_interband_ε2_from_800_to_2500_nm": 19}, "ground_state": {"method": "r²SCAN", "program": "dft", "energy_above_hull_meV_per_atom": 26, "magnetic_order": "none"}, "notes_on_the_results": {"notes": ["The free electrons' plasma energy is 4.19 eV (4.9 across c and 2.0 along c). The plasmon is given for light polarised across c, where the crystal conducts best. That polarisation's ε₁ first rises through zero at 1.35 eV, but with an ε₂ of 18 that is too damped to count as a plasmon. The lowest zero that is sharp, or has little loss, is the plasmon at 15.88 eV.", "Up to 8 eV, the mean ε₂ of the transitions between bands has a local peak of 12 at 4.6 eV. For light polarised across c, the ε₂ of the transitions between bands is already over 1 at 0.3 eV, the lowest energy that is looked at, so no onset is given. A clear window, in which it stays under 1 just above the plasmon, is looked for only where the plasmon lies under 5 eV.", "At 633 nm, depending on the polarisation, it reflects 49% across c and 51% along c, a contrast of 2 points.", "The absorption of a small sphere of it in water has no strong, clear peak between 0.5 and 5 eV, but rises to 54 μm² per μm³ by 5 eV. The sphere's plasmon needs ε₁ near −3.5 and a small ε₂.", "From 0.41 eV to 1.34 eV, ε₁ is negative for one polarisation and positive for another, and that is the widest of several such stretches. But to count as hyperbolic it has to be larger in size than ε₂ in both, and no such range is 0.05 eV wide. Within that stretch it comes nearest at 0.60 eV, where ε is −39 + 30i across c and 12 + 26i along c."]}, "run_times": {"this_property": ["r²SCAN single point with independent-particle optics (8 atoms, 507 k-points, 127 bands, k·p interpolation between the k-points): 82 s on 4 vCPUs (AMD EPYC)."]}}